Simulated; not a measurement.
{"formula": "PdIn5S8", "space_group": "F-43m", "property": "Bader charges", "method": {"name": "r²SCAN, with Bader's analysis of the density", "program": "our DFT code", "known_error": "In our tests on over 100 crystals, our DFT code's and VASP's mean charges of an element differed by 0.01 e in the median, and by about 0.3 e at most, in perchlorates, where our DFT code's match a calculation with all the electrons."}, "notes": ["Sites are numbered by element in the order of the structure's list, and are given only where an element's atoms differ by 0.05 e or more.", "A Bader charge is not an oxidation state: in a salt it's usually smaller, and in an alloy it also counts how the atoms share the space.", "Our own script averages the atoms' charges, and gives any maximum of the density on a bond between two like atoms of a non-metal or metalloid to those atoms.", "Electrons between the atoms, as in an electride, count as an atom's unless the density has a maximum there.", "The remaining notes are on the crystal's structure and ground state.", "r²SCAN can give a metal moments that are too large, or that the real one lacks, and can choose the wrong order."], "values": {"mean_charges_e": {"Pd": 0.33, "In": 1.41, "S": -0.92}, "charges_of_unlike_sites_e": {"S1": -0.97, "S2": -0.88}, "mean_basin_volumes_Å3": {"Pd": 22.2, "In": 16.1, "S": 26.5}}, "structure": {"cell": {"a": 10.802}, "sites": [["Pd", "4a", 0, 0, 0], ["In", "4c", 0.25, 0.25, 0.25], ["In", "16e", 0.6308, 0.6308, 0.6308], ["S", "16e", 0.3839, 0.3839, 0.3839], ["S", "16e", 0.8712, 0.8712, 0.8712]], "relaxed_in": "r²SCAN", "starting_structure": "a calculated one from the Alexandria database"}, "ground_state": {"method": "r²SCAN", "program": "our DFT code", "energy_above_hull_meV_per_atom": 57, "magnetic_order": "ferromagnetic"}, "run_times": {"this_property": ["Our DFT code, r²SCAN single point with Bader charges (14 atoms, 8×8×8 k-mesh, spin-polarised): 35 s on 16 vCPUs (AMD EPYC)."]}}